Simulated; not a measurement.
{"formula": "Na2ZrGeO5", "space_group": "P2_1/c", "property": "electric field gradients and quadrupole couplings", "method": {"name": "r²SCAN", "program": "dft", "known_error": "In our tests on 74 crystals, 83 quadrupole couplings of various elements lay typically 10% from the measured ones, and within 25% four times in five, though small ones can be far off."}, "notes": ["The gradients are for atoms at rest. Vzz is the tensor's principal value of largest size. A coupling is the size of eQVzz/h, for the isotope's tabulated quadrupole moment Q (Stone, IAEA, INDC(NDS)-0833, 2021). A site's number counts its element's sites in the structure's order.", "The remaining notes are on the crystal's structure and ground state.", "The gap in r²SCAN is typically 20 to 30% too narrow, by our tests."], "caution": "Some of these results are doubtful; see the notes after them.", "structure": {"cell": {"a": 14.186, "b": 5.548, "c": 13.877, "beta": 119.51}, "sites": [["Na", "4e", 0.0769, 0.269, 0.4267], ["Na", "4e", 0.179, 0.7313, 0.3499], ["Na", "4e", 0.3221, 0.2554, 0.1717], ["Na", "4e", 0.4223, 0.731, 0.3524], ["Zr", "4e", 0.0624, 0.2323, 0.1934], ["Zr", "4e", 0.4362, 0.7366, 0.6316], ["Ge", "4e", 0.1583, 0.7125, 0.0922], ["Ge", "4e", 0.3399, 0.22, 0.4328], ["O", "4e", 0.0023, 0.5241, 0.2307], ["O", "4e", 0.0904, 0.6902, 0.4543], ["O", "4e", 0.1213, 0.6026, 0.6693], ["O", "4e", 0.1301, 0.0943, 0.6011], ["O", "4e", 0.2023, 0.2169, 0.847], ["O", "4e", 0.2988, 0.7714, 0.6492], ["O", "4e", 0.3588, 0.5887, 0.9685], ["O", "4e", 0.3826, 0.0989, 0.0492], ["O", "4e", 0.4127, 0.201, 0.8659], ["O", "4e", 0.496, 0.0329, 0.7266]], "relaxed_in": "r²SCAN", "starting_structure": "a measured one from the Crystallography Open Database"}, "values": {"sites": {"Na1": {"Vzz_1e21_V_per_m2": 1.02, "asymmetry": 0.83, "Vzz_axis": "at 84° to its shortest bond (to O)", "isotope": "23Na", "quadrupole_coupling_size_MHz": 2.57, "highest_NQR_line_MHz": 1.42}, "Na2": {"Vzz_1e21_V_per_m2": 0.95, "asymmetry": 0.11, "Vzz_axis": "at 63° to its shortest bond (to O)", "isotope": "23Na", "quadrupole_coupling_size_MHz": 2.4, "highest_NQR_line_MHz": 1.2}, "Na3": {"Vzz_1e21_V_per_m2": 0.92, "asymmetry": 0.79, "Vzz_axis": "at 79° to its shortest bond (to O)", "isotope": "23Na", "quadrupole_coupling_size_MHz": 2.32, "highest_NQR_line_MHz": 1.28}, "Na4": {"Vzz_1e21_V_per_m2": -0.75, "asymmetry": 0.88, "Vzz_axis": "towards a neighbouring O", "isotope": "23Na", "quadrupole_coupling_size_MHz": 1.88, "highest_NQR_line_MHz": 1.05}, "Zr1": {"Vzz_1e21_V_per_m2": -4.85, "asymmetry": 0.6, "isotope": "91Zr", "quadrupole_coupling_size_MHz": 20.6, "highest_NQR_line_MHz": 5.83}, "Zr2": {"Vzz_1e21_V_per_m2": -5.52, "asymmetry": 0.27, "isotope": "91Zr", "quadrupole_coupling_size_MHz": 23.5, "highest_NQR_line_MHz": 6.96}, "Ge1": {"Vzz_1e21_V_per_m2": 1.84, "asymmetry": 0.7, "isotope": "73Ge", "quadrupole_coupling_size_MHz": 8.73, "highest_NQR_line_MHz": 1.4}, "Ge2": {"Vzz_1e21_V_per_m2": -1.01, "asymmetry": 0.7, "isotope": "73Ge", "quadrupole_coupling_size_MHz": 4.8, "highest_NQR_line_MHz": 0.767}, "O1": {"Vzz_1e21_V_per_m2": -0.93, "asymmetry": 0.57, "isotope": "17O", "quadrupole_coupling_size_MHz": 0.575, "highest_NQR_line_MHz": 0.163}, "O2": {"Vzz_1e21_V_per_m2": 8.64, "asymmetry": 0.08, "isotope": "17O", "quadrupole_coupling_size_MHz": 5.35, "highest_NQR_line_MHz": 1.6}, "O3": {"Vzz_1e21_V_per_m2": 8.57, "asymmetry": 0.2, "isotope": "17O", "quadrupole_coupling_size_MHz": 5.3, "highest_NQR_line_MHz": 1.58}, "O4": {"Vzz_1e21_V_per_m2": 8.24, "asymmetry": 0.16, "isotope": "17O", "quadrupole_coupling_size_MHz": 5.1, "highest_NQR_line_MHz": 1.52}, "O5": {"Vzz_1e21_V_per_m2": 8.12, "asymmetry": 0.14, "isotope": "17O", "quadrupole_coupling_size_MHz": 5.03, "highest_NQR_line_MHz": 1.5}, "O6": {"Vzz_1e21_V_per_m2": 8.01, "asymmetry": 0.07, "isotope": "17O", "quadrupole_coupling_size_MHz": 4.96, "highest_NQR_line_MHz": 1.49}, "O7": {"Vzz_1e21_V_per_m2": 8.41, "asymmetry": 0.09, "isotope": "17O", "quadrupole_coupling_size_MHz": 5.21, "highest_NQR_line_MHz": 1.56}, "O8": {"Vzz_1e21_V_per_m2": 8.44, "asymmetry": 0.21, "isotope": "17O", "quadrupole_coupling_size_MHz": 5.22, "highest_NQR_line_MHz": 1.55}, "O9": {"Vzz_1e21_V_per_m2": 8.47, "asymmetry": 0.08, "isotope": "17O", "quadrupole_coupling_size_MHz": 5.24, "highest_NQR_line_MHz": 1.57}, "O10": {"Vzz_1e21_V_per_m2": -0.91, "asymmetry": 0.43, "isotope": "17O", "quadrupole_coupling_size_MHz": 0.563, "highest_NQR_line_MHz": 0.163}}}, "ground_state": {"method": "r²SCAN", "program": "dft", "energy_above_hull_meV_per_atom": 5, "magnetic_order": "none"}, "notes_on_the_results": {"notes": ["Where the asymmetry is near 1, Vzz's sign and axis say little."]}, "run_times": {"this_property": ["r²SCAN single point with electric field gradients (72 atoms, 40 k-points): 41 s on 16 vCPUs (Intel Xeon)."]}}